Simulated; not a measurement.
{"material": "amorphous Ge₃₄S₃₆Te₃₀", "family": "selector and phase-change alloys", "design": {"base": "Ge", "second": "Te", "second_percent": 30, "third": "S", "third_percent": 36, "fourth": null, "fourth_percent": 0}, "nominal_atomic_percent": {"Ge": 34.0, "S": 36.0, "Te": 30.0}, "method": "One cell of this glass, which learned potentials quenched from the melt and DFT then relaxed. One cell's values scatter about the glass's. The melts were cooled under a load, which was chosen to bring six trial glasses near their measured densities. So fast a quench leaves more disorder than a real glass has, and the composition may really crystallise or unmix. VASP then calculated the cells in r²SCAN+rVV10 at one k-point, without spin. A cell counts as relaxed if no force is over 0.15 eV/Å. A learned potential proposes how the ions follow a strain or a field, and directions in which it slides are pinned. That can leave one cell's modulus a fifth too high. The moduli are Voigt's averages, an upper bound. Neighbours are counted within 0.4 Å of the sum of their covalent radii but not across four-membered rings, and their means are over the atoms. The mean bond length averages each kind of bond's median. The formation energy is from the elements' crystals and molecules, whose runs had their own cutoff and k-meshes, with no correction. The electrons' responses are plain r²SCAN's. The spectrum is of independent electrons on a finer mesh, with the empty bands raised by HSE06's shift. Tauc's line is fitted where α is 100,000 to 400,000 per cm. The index is at 1550 nm, from that spectrum alone. The index leaves out the defects' absorption, below the Tauc gap or under 0.25 eV in r²SCAN. A nearly gapless cell's index can be a fifth from the others'.", "check_against_measurements": {"summary": "Against measurements on chalcogenide films and glasses, this method's mean error, and its root-mean-square error in a change, were: density 3% low and 4% (32 cases, and 1 with no value); Young's modulus 14% low and 20% (32 cases); index 7% high and 11% (18 cases); dielectric constant κ 4% high and 24% (8 cases, and 2 with no value); Tauc gap 22% low and 29% (27 cases). Over amorphous materials of all sorts, they were 1% high and 2% for 50 bond lengths, and 1% high and 13% for 53 coordination numbers. Between like materials the Tauc gap did no better than predicting no change. There were too few cases to judge dielectric constant κ. No formation energy or thermal conductivity was compared.", "properties": {"density": {"bar": "met", "least_change_taken_as_resolved": "10%"}, "Young's modulus": {"bar": "missed, with an error in a change of 20%, against a bar of 13% and 44% for predicting no change", "least_change_taken_as_resolved": "22%"}, "refractive index": {"bar": "missed, with an error in a change of 11%, against a bar of 3.5% and 22% for predicting no change", "least_change_taken_as_resolved": "13%"}, "mean bond length": {"bar": "missed, with an error in a change of 2.7% among films, against a bar of 2% and 22% for predicting no change", "least_change_taken_as_resolved": "4%"}, "mean coordination number": {"bar": "missed, with an error in a change of 13% (15% among films), against a bar of 10% and 69% for predicting no change", "least_change_taken_as_resolved": "17%"}}, "failed": {"Tauc gap, between like materials": "an error in a change of 29%, against a bar of 9% and 24% for predicting no change"}}, "atoms_in_the_cell": {"Ge": 34, "S": 36, "Te": 30}, "density_g_per_cm3": 4.064, "youngs_modulus_gpa": 18.039, "mean_coordination": 2.7, "mean_bond_length_angstrom": 2.44, "formation_energy_ev_per_atom": -0.125, "bulk_modulus_gpa": 13.606, "shear_modulus_gpa": 7.052, "failures": [], "structure_from_the_learned_potential": {"cubic_cell_side_angstrom": 14.417, "positions_angstrom": {"Ge": [[13.455, 14.287, 4.458], [9.024, 11.428, 5.869], [11.977, 9.984, 7.393], [8.468, 14.098, 13.073], [12.584, 6.485, 8.169], [2.341, 13.345, 9.297], [2.31, 9.966, 10.216], [10.303, 8.938, 0.222], [6.376, 6.84, 14.016], [13.89, 11.451, 9.164], [1.432, 11.948, 1.747], [8.624, 4.705, 8.811], [10.123, 5.379, 5.611], [5.989, 10.591, 4.751], [4.501, 7.942, 2.366], [7.343, 8.814, 12.813], [5.585, 11.211, 8.291], [13.062, 2.749, 6.819], [1.842, 3.791, 13.877], [9.919, 5.312, 1.991], [1.289, 4.76, 7.94], [11.08, 11.919, 12.997], [6.521, 5.52, 1.683], [11.593, 2.698, 3.691], [1.966, 0.83, 2.722], [2.766, 1.155, 11.848], [3.228, 4.483, 3.15], [5.866, 10.013, 10.982], [7.451, 6.066, 10.538], [0.604, 7.092, 10.541], [7.464, 8.284, 7.645], [12.554, 11.185, 1.524], [12.052, 0.668, 11.225], [8.767, 1.655, 10.426]], "S": [[8.243, 9.805, 0.238], [0.997, 14.124, 1.093], [9.874, 6.68, 3.673], [12.373, 0.811, 2.753], [2.108, 8.022, 9.171], [11.667, 11.204, 9.252], [11.516, 9.733, 12.918], [0.358, 10.602, 11.04], [13.148, 3.804, 4.857], [3.73, 9.997, 11.91], [14.395, 6.275, 6.89], [9.081, 12.205, 12.067], [8.08, 3.996, 1.845], [0.141, 13.577, 8.894], [6.327, 7.024, 3.304], [12.887, 7.565, 10.092], [11.019, 12.651, 0.723], [4.645, 4.329, 1.413], [11.199, 11.042, 5.583], [1.164, 0.408, 4.794], [2.761, 11.289, 8.469], [4.365, 7.72, 0.131], [0.843, 4.891, 10.176], [12.694, 12.95, 11.925], [0.727, 2.619, 7.597], [11.611, 3.868, 1.786], [14.311, 10.928, 0.253], [10.273, 0.256, 9.683], [8.097, 9.921, 4.486], [7.133, 0.668, 11.596], [11.161, 7.885, 7.117], [11.376, 9.368, 2.126], [7.634, 2.665, 8.81], [14.191, 10.192, 7.311], [3.593, 0.278, 8.147], [2.751, 13.364, 11.481]], "Te": [[7.502, 5.573, 6.626], [4.949, 13.209, 14.006], [9.863, 3.423, 12.048], [4.587, 10.525, 2.603], [14.194, 5.561, 14.018], [7.276, 13.684, 0.922], [9.414, 2.852, 4.983], [5.021, 12.756, 6.041], [13.847, 11.768, 3.751], [1.098, 7.667, 12.999], [3.705, 5.199, 7.19], [4.192, 1.478, 14.016], [4.063, 3.082, 5.196], [5.03, 9.018, 6.584], [8.711, 13.702, 4.604], [0.439, 2.021, 12.514], [6.194, 4.654, 12.484], [9.198, 7.894, 11.176], [1.104, 3.263, 2.185], [10.146, 6.41, 14.085], [6.968, 0.301, 6.419], [2.424, 6.929, 3.512], [12.128, 0.318, 6.635], [4.484, 0.849, 3.138], [5.573, 7.637, 9.62], [8.321, 11.331, 8.318], [3.566, 4.865, 11.412], [11.524, 4.086, 8.554], [10.566, 1.25, 13.59], [3.775, 2.45, 9.796]]}}, "structure_relaxed_by_dft": {"cubic_cell_side_angstrom": 14.494, "positions_angstrom": {"Ge": [[13.536, 14.44, 4.442], [8.943, 11.552, 6.104], [11.96, 10.109, 7.54], [8.586, 14.184, 13.182], [12.569, 6.662, 8.278], [2.31, 13.413, 9.318], [2.311, 10.002, 10.259], [10.283, 9.04, 0.246], [6.594, 6.865, 14.039], [13.92, 11.492, 9.336], [1.394, 11.998, 1.976], [8.689, 4.728, 8.691], [10.267, 5.393, 5.561], [5.972, 10.58, 4.744], [4.578, 7.977, 2.251], [7.393, 8.886, 12.766], [5.419, 10.975, 8.22], [13.022, 2.803, 6.775], [1.707, 3.887, 13.908], [9.972, 5.368, 1.994], [1.166, 4.81, 8.031], [11.168, 11.972, 13.099], [6.576, 5.53, 1.63], [11.712, 2.763, 3.604], [2.017, 0.859, 2.73], [2.896, 1.137, 11.866], [3.3, 4.521, 3.11], [5.876, 9.976, 10.857], [7.743, 6.125, 10.579], [0.641, 7.123, 10.619], [7.539, 8.281, 7.478], [12.58, 11.28, 1.588], [12.217, 0.595, 11.265], [8.96, 1.681, 10.526]], "S": [[8.236, 9.925, 0.135], [1.058, 14.148, 1.144], [10.061, 6.746, 3.683], [12.552, 0.897, 2.681], [2.128, 8.042, 9.212], [11.696, 11.256, 9.453], [11.606, 9.78, 13.065], [0.398, 10.643, 11.179], [13.248, 3.88, 4.837], [3.799, 9.949, 11.898], [14.32, 6.312, 6.962], [9.195, 12.31, 12.124], [8.151, 4.023, 1.941], [0.073, 13.627, 9.042], [6.353, 7.036, 3.269], [12.975, 7.668, 10.203], [11.099, 12.773, 0.723], [4.71, 4.306, 1.351], [11.14, 11.217, 5.775], [1.163, 0.465, 4.807], [2.654, 11.328, 8.485], [4.53, 7.758, 0.013], [0.808, 4.919, 10.27], [12.822, 12.945, 12.039], [0.519, 2.663, 7.745], [11.681, 3.95, 1.714], [14.401, 10.918, 0.443], [10.381, 0.235, 9.715], [8.147, 10.13, 4.54], [7.292, 0.74, 11.71], [11.119, 8.024, 7.221], [11.313, 9.503, 2.173], [7.8, 2.671, 8.881], [14.177, 10.261, 7.448], [3.42, 0.316, 8.071], [2.958, 13.418, 11.444]], "Te": [[7.607, 5.472, 6.481], [5.053, 13.282, 14.234], [10.058, 3.407, 12.184], [4.732, 10.559, 2.49], [14.058, 5.52, 13.912], [7.413, 13.829, 0.965], [9.554, 2.854, 4.944], [4.832, 12.677, 6.019], [13.752, 11.877, 3.873], [1.055, 7.633, 13.099], [3.528, 5.289, 7.168], [4.277, 1.444, 14.061], [4.018, 3.119, 5.221], [5.021, 8.802, 6.4], [8.539, 13.949, 5.147], [0.531, 1.937, 12.537], [6.384, 4.617, 12.454], [9.399, 8.027, 11.213], [1.15, 3.294, 2.135], [10.097, 6.498, 14.163], [6.6, 0.132, 6.933], [2.463, 6.998, 3.373], [12.165, 0.344, 6.606], [4.533, 0.899, 3.211], [5.766, 7.509, 9.507], [8.2, 11.155, 8.511], [3.802, 4.882, 11.477], [11.443, 4.252, 8.625], [10.782, 1.185, 13.666], [3.793, 2.503, 9.792]]}}, "run_times": ["melt and quench on a learned NEP in LAMMPS, and an anneal on PET-MAD-S 1.6, 6 runs (100 atoms): 835 to 853 s each on 4 vCPUs (AMD EPYC).", "r²SCAN+rVV10 relaxation in VASP, 6 runs (100 atoms): 442 to 1,510 s each on 16 vCPUs (AMD EPYC, Intel Xeon).", "r²SCAN response to a field in VASP, 3 runs (100 atoms): 3,059 to 3,227 s each on 16 vCPUs (AMD EPYC).", "r²SCAN+rVV10 force constants in VASP, 3 runs (100 atoms): 547 to 999 s each on 16 vCPUs (AMD EPYC).", "r²SCAN+rVV10 elastic constants in VASP, 6 runs (100 atoms): 777 to 1,529 s each on 16 vCPUs (AMD EPYC, Intel Xeon).", "HSE06 levels in VASP, 4 runs (100 atoms): 144 to 217 s each on 16 vCPUs (AMD EPYC, Intel Xeon).", "r²SCAN optical spectrum in VASP, 4 runs (100 atoms): 581 to 873 s each on 16 vCPUs (AMD EPYC).", "r²SCAN response to a field in VASP, with no result: 4,694 s on 16 vCPUs (AMD EPYC)."]}